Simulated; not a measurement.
{"step": "CH3OH* + F* → CH3O* + HF*", "face": "Mo(111)", "about": "Part of a network of reactions for the thermal atomic layer deposition of Mo on itself. The slab was cut from the crystal at rev-vdW-DF2's lattice (a = 3.149 Å), and is 9.7 Å thick, with its lowest 50% of atoms held. In rev-vdW-DF2 its surface energy is 8% above that of the lowest face that was tried, (110). In rev-vdW-DF2's tests of this slab with Cl, CO and an adatom, a finer k-mesh than the energies' moved an energy of adsorption by up to 0.03 eV (1.5%), a wider cell (where the site was the same) by 0.010 eV (0.6%), and more held layers by 0.06 eV (3.7%), where the percentages are of those energies' mean size.", "method": "Plane-wave PAW DFT in our DFT code. rev-vdW-DF2 made the structures and vibrations, from starts that learned potentials proposed, and r²SCAN+rVV10, optB88-vdW and RPBE are single points on those structures. optB88-vdW is close kin to rev-vdW-DF2, so their agreement shows little, and RPBE has no dispersion, so it binds large fragments too weakly. A star marks what is adsorbed. Each fragment is alone in its cell on a clean face, where a film that grows is crowded and rough. Energies are electronic, with no zero-point energy unless they say so. The slab is Mo84, with its lowest 42 atoms held, in a cell of 1.20 nm² by 27.5 Å, with a dipole correction. Its k-mesh is 2×2 shifted for structures and 3×3 shifted for energies, which are extrapolated from a Gaussian smearing of 0.2 eV. Each energy had a search for lower electronic states. rev-vdW-DF2's also tested for a magnet, and the other methods have spin only where it found one. Wavenumbers are with the slab held still, so by the reduced mass the stretch of a bond to one of its atoms is too low, by up to about half where that atom is much the lighter. Reactants and products are each at their lowest found, and apart, from runs that aren't among those timed here. Atoms count as bonded within 1.22 times the sum of their covalent radii plus 0.1 Å, and hollows of different stacking aren't told apart.", "search": "The learned potential PET-MAD began 18 scans and 40 guesses with the bonds half made, and refined the lowest, which it also tried at 24 other places. Another learned potential climbed from 32 copies of the lowest tops. DFT tried 3 of the lowest paths, and a lower one may exist. Moves between sites and conformers are taken to be faster than the step. One calculator jumped between all these structures, which is the likely cause of any warning on its trajectory's energy.", "known_errors": ["Against 15 barriers of small molecules on Ru, Rh, Ir and NiAl, derived from measurements (three are those of functionals that match molecular beams, one of them RPBE), the mean absolute error was 0.41 eV (46% of the mean size) in rev-vdW-DF2, 0.50 (55%) in r²SCAN+rVV10, 0.35 (39%) in optB88-vdW and 0.16 (18%) in RPBE. On average rev-vdW-DF2 put the 7 from the gas 0.56 eV (77%) too low, the 5 splittings on the surface 0.29 eV (31%) too low and the 3 recombinations 0.28 eV (22%) too high. In rev-vdW-DF2, 29 differences between them of over 0.2 eV (0.87 on average) were 58% off, and 86% had the right sign. So rev-vdW-DF2 missed our pass mark (0.2 eV and 25%, with differences under 50% off and 85% right in sign). RPBE met it. Trends between faces are barely tested. No measured case had a halogen, a precursor or a large ligand, or was on Mo or a silicide.", "A random 162 steps were searched again on PET-MAD alone, about three times as hard and from another seed. In rev-vdW-DF2 its top was over 0.1 eV lower (about 14% of a typical barrier) in 24, and that much higher in 11. Only 10 of the lower ones were converged saddles that lead to the products, and those were at most 0.5 eV lower.", "As a test of the program alone, VASP made r²SCAN+rVV10 single points on the same structures for 1099 steps of smaller fragments without spin. Its barriers differed from our DFT code's by a mean 0.004 eV (0.6% of their mean size), and by at most 0.03."], "outcome": "The top is a saddle that was converged on DFT's forces, with a negative curvature along its mode. DFT relaxations from its two sides gave the structures before and after it. Those could stop at 0.05 eV/Å, so either may be a shelf and no true minimum.", "top_above_the_reactants_eV": {"rev-vdW-DF2": 0.4, "r²SCAN+rVV10": 0.31, "optB88-vdW": 0.44, "RPBE": 0.69, "range": "0.38 eV, 83% of their mean size (0.13 eV without RPBE)"}, "reaction_energy_eV": {"rev-vdW-DF2": 0.4, "r²SCAN+rVV10": 0.34, "optB88-vdW": 0.44, "RPBE": 0.62, "range": "0.28 eV, 62% of their mean size (0.10 eV without RPBE)", "signs": "agree"}, "rates": {"about": "By transition-state theory, at kT/h over the highest in free energy of the top and the two sides, with no tunnelling, diffusion or count of equivalent paths. Where two fragments meet, a constant is per site, and is to be multiplied by both coverages. The adsorbate's atoms vibrate harmonically on a rigid slab, with imaginary modes and those under 50 cm⁻¹ raised to that, which understates the entropy of what is loosely bound.", "°C": [200, 300, 400], "forward": {"rev-vdW-DF2_zero_point_change_to_the_top_eV": -0.08, "rev-vdW-DF2_prefactor_over_the_top_at_300_°C_per_s": "1.5e+12", "log10_rate_constant_per_s": {"rev-vdW-DF2": [8.7, 9.4, 9.8], "r²SCAN+rVV10": [9.7, 10.2, 10.5], "optB88-vdW": [8.4, 9.1, 9.6], "RPBE": [5.7, 6.9, 7.7], "range": [4.0, 3.3, 2.8], "range_without_RPBE": [1.3, 1.1, 0.9]}}, "backward": {"rev-vdW-DF2_zero_point_change_to_the_top_eV": 0.02, "rev-vdW-DF2_prefactor_over_the_top_at_300_°C_per_s": "2.4e+12", "log10_rate_constant_per_s": {"rev-vdW-DF2": [12.1, 12.2, 12.2], "r²SCAN+rVV10": [12.5, 12.5, 12.5], "optB88-vdW": [12.2, 12.3, 12.3], "RPBE": [11.5, 11.7, 11.8], "range": [1.0, 0.8, 0.7], "range_without_RPBE": [0.4, 0.3, 0.3]}}}, "in_rev-vdW-DF2": {"apart": {"CH3OH*": "O to 1 Mo", "F*": "F to 1 Mo", "CH3O*": "O to 2 Mo", "HF*": "F to 1 Mo"}, "along_the_path": {"before": {"eV_against_the_top_on_the_structures_mesh": -0.68, "parting_O5–H6_Å": 1.03, "forming_H6–F7_Å": 1.5, "bonded": "O to 2 Mo; F to 1 Mo"}, "top": {"eV_against_the_top_on_the_structures_mesh": 0.0, "parting_O5–H6_Å": 2.34, "forming_H6–F7_Å": 0.97, "bonded": "O to 2 Mo; F to 1 Mo"}, "after": {"eV_against_the_top_on_the_structures_mesh": -0.03, "parting_O5–H6_Å": 3.03, "forming_H6–F7_Å": 1.0, "bonded": "O to 2 Mo; F to 1 Mo"}}, "at_the_top": {"bonds_to_the_slab_Å": {"O5–Mo(s)": [2.09, 2.15], "F7–Mo(s)": [2.39]}, "own_bonds_Å": {"C1–H2": 1.11, "C1–H3": 1.1, "C1–H4": 1.1, "C1–O5": 1.42, "H6–F7": 0.97}, "bader_charge_e": -0.72, "bader_charges_e": {"C1": 0.48, "H2": -0.02, "H3": 0.02, "H4": 0.02, "O5": -1.14, "H6": 0.67, "F7": -0.75}, "work_function_eV": {"clean": 4.27, "with_it": 4.04}, "d_band_centre_of_the_bonded_atoms_when_clean_eV": -0.13, "largest_move_of_a_slab_atom_Å": 0.11, "wavenumbers_cm-1": "307i 79 100 102 126 139 176 223 316 379 592 1008 1110 1133 1396 1416 1433 2784 2932 2975 3246", "structure_Å": "C1 0.00 0.00 2.39; H2 0.95 0.46 2.03; H3 -0.64 0.77 2.84; H4 0.26 -0.75 3.16; O5 -0.69 -0.63 1.31; H6 -2.94 -1.19 1.60; F7 -3.33 -0.45 2.09; Mo(s) -1.06 0.22 -0.63; Mo(s) -0.18 -2.22 0.06; Mo(s) -3.67 0.75 0.06"}}, "notes_on_the_results": {"doubts": ["The minimum just before the top, with the reactants side by side, lies 0.26 eV below them apart, so the barrier from there is that much higher."]}, "run_times": ["a search for a fragment's poses with the learned potential PET-MAD (90 atoms): 137 s on 16 vCPUs (AMD EPYC).", "a search for a step's saddles with the learned potential PET-MAD (91 atoms): 1,561 s on 16 vCPUs (AMD EPYC).", "rev-vdW-DF2 search for a saddle and its ends in our DFT code, with the learned potential PET-MAD choosing the steps, 2 runs (91 atoms): 556 to 9,249 s each on 16 vCPUs (Intel Xeon).", "rev-vdW-DF2 relaxation of a slab in our DFT code (84 atoms): 71 s on 16 vCPUs (Intel Xeon).", "rev-vdW-DF2 single point on a slab in our DFT code, with a search for lower electronic states, 3 runs (84 to 91 atoms): 73 to 720 s each on 16 vCPUs (AMD EPYC, Intel Xeon).", "r²SCAN+rVV10 single point on a slab in our DFT code, with a search for lower electronic states, 2 runs (84 to 91 atoms): 220 to 241 s each on 16 vCPUs (AMD EPYC).", "optB88-vdW single point on a slab in our DFT code, with a search for lower electronic states, 2 runs (84 to 91 atoms): 70 to 206 s each on 16 vCPUs (AMD EPYC, Intel Xeon).", "RPBE single point on a slab in our DFT code, with a search for lower electronic states, 2 runs (84 to 91 atoms): 80 to 157 s each on 16 vCPUs (AMD EPYC, Intel Xeon).", "searches for saddles and their ends with a learned potential, and not DFT (91 atoms): 41 s on one shared H100.", "rev-vdW-DF2 force constants of an adsorbate by finite differences in our DFT code, 2 runs (91 atoms): 490 to 726 s each on 16 vCPUs (AMD EPYC, Intel Xeon)."]}